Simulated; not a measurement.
{"formula": "LaGaOS2", "space_group": "Pbcm", "property": "Raman spectrum", "method": {"name": "harmonic modes at Γ, from force constants, Born charges and Raman tensors by perturbation theory in r²SCAN, with Placzek's formula for a powder's areas at 532 nm and 300 K, off resonance", "program": "The DFT code, with our own scripts for the modes, their symmetries and their areas", "known_error": "In our tests on 40 insulators, half of 110 measured Raman lines were met within 1.4%, and nine in ten within 7%; the line of largest area was the one that is measured strongest in 8 of 10 crystals (whose spectra we took from memory), and no efficiency was set against a measured one."}, "notes": ["Strongest means of largest area. Widths aren't calculated, and a narrow line may stand taller.", "Only a few kinds of bond are examined in naming a mode's motion, so it may also stretch others.", "The remaining notes are on the crystal's structure and ground state.", "A real form can lie above another if it is made at high pressure or temperature. DFT can also misrank two forms, as r²SCAN puts rutile above anatase, and hcp Co above bcc.", "The gap in r²SCAN is typically 20 to 30% too narrow, by our tests."], "caution": "Some of these results are doubtful; see the notes after them.", "values": {"lines_allowed_by_symmetry": 30, "strongest_line_cm-1": 353, "strongest_line_percent_of_area": 16, "strongest_line_efficiency_1e-9_per_cm_per_sr": 280, "total_efficiency_1e-9_per_cm_per_sr": 1700, "lines": [{"frequency_cm-1": 61, "symmetry": "B2g", "area_percent_of_strongest": "<1", "kinetic_energy_and_motion": "La 53%, Ga 35%"}, {"frequency_cm-1": 75, "symmetry": "Ag", "area_percent_of_strongest": 6, "kinetic_energy_and_motion": "La 70%, Ga 18%"}, {"frequency_cm-1": 78, "symmetry": "B1g", "area_percent_of_strongest": 20, "kinetic_energy_and_motion": "La 77%, Ga 16%"}, {"frequency_cm-1": 99, "symmetry": "B3g", "area_percent_of_strongest": "<1", "kinetic_energy_and_motion": "La 94%"}, {"frequency_cm-1": 107, "symmetry": "Ag", "area_percent_of_strongest": 26, "kinetic_energy_and_motion": "La 73%"}, {"frequency_cm-1": 109, "symmetry": "B1g", "area_percent_of_strongest": 18, "kinetic_energy_and_motion": "La 40%, Ga 37%, S 17%"}, {"frequency_cm-1": 113, "symmetry": "B2g", "area_percent_of_strongest": 3, "kinetic_energy_and_motion": "Ga 52%, La 42%"}, {"frequency_cm-1": 137, "symmetry": "B1g", "area_percent_of_strongest": 14, "kinetic_energy_and_motion": "La 71%, Ga 20%"}, {"frequency_cm-1": 149, "symmetry": "Ag", "area_percent_of_strongest": 69, "kinetic_energy_and_motion": "Ga 52%, La 25%, S 23%"}, {"frequency_cm-1": 153, "symmetry": "B1g", "area_percent_of_strongest": 30, "kinetic_energy_and_motion": "Ga 54%, S 36%"}, {"frequency_cm-1": 162, "symmetry": "B2g", "area_percent_of_strongest": 4, "kinetic_energy_and_motion": "S 95%"}, {"frequency_cm-1": 190, "symmetry": "Ag", "area_percent_of_strongest": 44, "kinetic_energy_and_motion": "S 58%, La 21%, Ga 19%"}, {"frequency_cm-1": 201, "symmetry": "B3g", "area_percent_of_strongest": 4, "kinetic_energy_and_motion": "S 84%"}, {"frequency_cm-1": 206, "symmetry": "B1g", "area_percent_of_strongest": 59, "kinetic_energy_and_motion": "S 90%"}, {"frequency_cm-1": 217, "symmetry": "B3g", "area_percent_of_strongest": 13, "kinetic_energy_and_motion": "S 52%, Ga 40%"}, {"frequency_cm-1": 217, "symmetry": "B2g", "area_percent_of_strongest": 39, "kinetic_energy_and_motion": "S 85%"}, {"frequency_cm-1": 222, "symmetry": "Ag", "area_percent_of_strongest": 44, "kinetic_energy_and_motion": "S 95%"}, {"frequency_cm-1": 234, "symmetry": "B1g", "area_percent_of_strongest": "<1", "kinetic_energy_and_motion": "S 78%, Ga 20%"}, {"frequency_cm-1": 248, "symmetry": "B3g", "area_percent_of_strongest": "<1", "kinetic_energy_and_motion": "S 62%, Ga 34%"}, {"frequency_cm-1": 248, "symmetry": "Ag", "area_percent_of_strongest": 7, "kinetic_energy_and_motion": "S 56%, Ga 28%"}, {"frequency_cm-1": 281, "symmetry": "B2g", "area_percent_of_strongest": 7, "kinetic_energy_and_motion": "O 81%"}, {"frequency_cm-1": 347, "symmetry": "B1g", "area_percent_of_strongest": 9, "kinetic_energy_and_motion": "S 80%"}, {"frequency_cm-1": 353, "symmetry": "Ag", "area_percent_of_strongest": 100, "kinetic_energy_and_motion": "S 76%, Ga 21%"}, {"frequency_cm-1": 393, "symmetry": "B3g", "area_percent_of_strongest": 2, "kinetic_energy_and_motion": "O 88%"}, {"frequency_cm-1": 395, "symmetry": "B1g", "area_percent_of_strongest": 7, "kinetic_energy_and_motion": "S 77%, Ga 22%"}, {"frequency_cm-1": 401, "symmetry": "Ag", "area_percent_of_strongest": 55, "kinetic_energy_and_motion": "S 59%, Ga 36%"}, {"frequency_cm-1": 431, "symmetry": "Ag", "area_percent_of_strongest": 16, "kinetic_energy_and_motion": "O 78%, S 15%"}, {"frequency_cm-1": 434, "symmetry": "B1g", "area_percent_of_strongest": 12, "kinetic_energy_and_motion": "O 85%"}, {"frequency_cm-1": 569, "symmetry": "B2g", "area_percent_of_strongest": "<1", "kinetic_energy_and_motion": "O 91%; stretches Ga–O"}, {"frequency_cm-1": 697, "symmetry": "B1g", "area_percent_of_strongest": 1, "kinetic_energy_and_motion": "O 93%; stretches Ga–O"}], "optical_modes_by_where_symmetry_allows_them": {"Raman": "9Ag + 10B1g + 6B2g + 5B3g", "infrared": "5B1u + 9B2u + 8B3u", "neither Raman nor infrared": "5Au"}, "mean_electronic_permittivity": 6.25}, "structure": {"cell": {"a": 5.791, "b": 11.51, "c": 5.574}, "sites": [["La", "4d", 0.1501, 0.1075, 0.25], ["Ga", "4d", 0.4815, 0.8351, 0.25], ["O", "4c", 0.3758, 0.25, 0], ["S", "4d", 0.0999, 0.8452, 0.25], ["S", "4d", 0.3427, 0.5096, 0.25]], "relaxed_in": "r²SCAN", "starting_structure": "a calculated one from the Materials Project"}, "ground_state": {"method": "r²SCAN", "program": "dft", "energy_above_hull_meV_per_atom": 13, "magnetic_order": "none"}, "notes_on_the_results": {"notes": ["The line at 149 cm⁻¹ is 69% as strong as the strongest, so the calculation's error could make them change places.", "In the vibration at 353 cm⁻¹, with the largest move of an atom taken as 0.1 Å, the first-order changes of length include 0.00 to +0.14 Å for Ga–S (2.21 to 2.25 Å long, and changing most at 2.25), −0.02 Å for La–O (2.52 Å long) and −0.08 to +0.02 Å for La–S (3.03 to 3.29 Å long, and changing most at 3.07).", "For the three strongest lines, the sites with at least 15% of the kinetic energy are: S2 (75%) and Ga (21%) in the Ag line at 353 cm⁻¹; Ga (52%) and La (25%) in the Ag line at 149 cm⁻¹; S1 (90%) in the B1g line at 206 cm⁻¹. An element's sites are numbered in the structure's order.", "With a least direct gap of only 2.35 eV in r²SCAN, the Raman strengths are rough, and in our test a gap of 1.2 eV gave ZnO the wrong strongest line. They grow fast as a gap narrows, so any error in the gap shows in them, and a laser of 2.33 eV that is near the real gap, or above it, gives other strengths, by resonance.", "A separate calculation of its harmonic spectrum, by frozen waves, found no imaginary mode at its own wavevectors.", "The remaining notes are on the crystal's structure and ground state.", "The crystal lies 13 meV per atom above another structure of this formula, one built by analogy with a form of LaGaOSe₂, in space group Pca2_1."]}, "run_times": {"this_property": ["r²SCAN DFPT Γ-point phonons, permittivity and Born charges with their ground state (20 atoms, 48 k-points, further k-points of its own for the field's response): 75 s on 16 vCPUs (AMD EPYC).", "r²SCAN DFPT Raman tensors and χ⁽²⁾ with their ground state (20 atoms, 32 k-points, further k-points of its own for the field's response): 2.4 min on 16 vCPUs (AMD EPYC).", "Together these used 58 vCPU-minutes."]}}